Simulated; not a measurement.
{"formula": "NbP2S6", "space_group": "P1", "property": "electronic permittivity and Born charges", "method": {"name": "HSE06 perturbation theory, with the ions held, on the structure from r²SCAN+rVV10, in its magnetic order", "program": "dft", "known_error": "In our tests of HSE06 on 15 magnetic insulators, beside four in which it gave no value or didn't finish, the electronic permittivity was typically 6% from the measured one, and no crystal's mean error was much over 10%, except in two compounds of Eu, whose values were 20 and 51% too high, but no tested crystal was made of layers or chains or had a moment on a 4d or 5d metal."}, "notes": ["The indices and the reflectance, at normal incidence, hold well below the gap and above the vibrations, and the polarisability is by Clausius and Mossotti's relation. A single permittivity is a mean over directions, and the single index and the reflectance follow from the mean electronic permittivity. The principal indices are listed lowest first, and the birefringence is their spread.", "Tensors have x along a and y in the plane of a and b, and a Born tensor is that of the atom at its site's listed position, with a row for each direction of the field. An element's sites are numbered in the structure's order.", "The structure's stability wasn't tested in HSE06.", "The remaining notes are on the crystal's structure and ground state.", "Without a U, the gap in r²SCAN+rVV10 of a compound with moments on an open d shell can be several times too narrow.", "r²SCAN+rVV10 can choose the wrong magnetic order, or give one to a crystal that really has none."], "caution": "Some of these results are doubtful; see the notes after them.", "structure": {"cell": {"a": 5.988, "b": 6.06, "c": 7.207, "alpha": 65.69, "beta": 65.79, "gamma": 60.43}, "sites": [["Nb", "1a", 0, 0, 0], ["P", "1a", 0.6274, 0.5848, 0.1709], ["P", "1a", 0.7315, 0.6981, 0.8272], ["S", "1a", 0.0767, 0.3885, 0.7439], ["S", "1a", 0.2592, 0.868, 0.252], ["S", "1a", 0.4226, 0.7434, 0.7506], ["S", "1a", 0.6164, 0.2216, 0.2549], ["S", "1a", 0.7933, 0.033, 0.7456], ["S", "1a", 0.9172, 0.5774, 0.2479]], "relaxed_in": "r²SCAN+rVV10", "starting_structure": "a calculated one from the Alexandria database"}, "values": {"electronic_permittivity": 6.74, "refractive_index": 2.6, "principal_refractive_indices": [2.209, 2.754, 2.785], "birefringence": 0.577, "reflectance_below_the_gap": 0.197, "electronic_polarisability_Å3_per_formula_unit": 31.4, "electronic_permittivity_tensor": [[7.57, -0.01, 0.2], [-0.01, 7.76, -0.01], [0.2, -0.01, 4.89]], "born_charges_e": [{"site": "Nb", "mean": 4.02, "tensor": [[5.04, -0.04, 1.06], [0, 4.12, -0.04], [0.41, -0.02, 2.9]]}, {"site": "P1", "mean": 2.58, "tensor": [[3.66, -1.68, 0.01], [1.02, 3.59, 0.08], [0.22, 0.05, 0.49]]}, {"site": "P2", "mean": 2.6, "tensor": [[3.65, 1.68, -0.01], [-1.07, 3.54, -0.08], [0.16, -0.05, 0.59]]}, {"site": "S1", "mean": -1.47, "tensor": [[-1.0, -0.28, 0.13], [-0.11, -2.73, 0.94], [0.18, 0.39, -0.67]]}, {"site": "S2", "mean": -1.68, "tensor": [[-2.87, 1.13, -0.86], [1.19, -1.51, 0.45], [-0.48, 0.02, -0.65]]}, {"site": "S3", "mean": -1.45, "tensor": [[-2.31, 0.59, 0.24], [0.79, -1.38, -0.53], [-0.09, -0.25, -0.66]]}, {"site": "S4", "mean": -1.45, "tensor": [[-1.02, 0.33, 0.15], [0.13, -2.71, -0.88], [0.16, -0.4, -0.63]]}, {"site": "S5", "mean": -1.69, "tensor": [[-2.86, -1.13, -0.9], [-1.17, -1.51, -0.49], [-0.47, -0.02, -0.69]]}, {"site": "S6", "mean": -1.46, "tensor": [[-2.29, -0.59, 0.17], [-0.79, -1.42, 0.54], [-0.1, 0.28, -0.67]]}]}, "ground_state": {"method": "r²SCAN+rVV10", "program": "dft", "energy_above_hull_meV_per_atom": 39, "magnetic_order": "ferromagnetic", "kind_of_order_is_decided_in_this_method": false}, "notes_on_the_results": {"notes": ["Light that passes straight through the layers has indices of 2.750 and 2.785, which differ by 0.035.", "Where the gap without exact exchange is narrow or closed, as it is here, HSE06's electronic permittivity can be far off.", "The remaining notes are on the crystal's structure and ground state.", "The crystal's relaxation began in space group R3 with 9 atoms in the primitive cell, and didn't keep that symmetry.", "The magnetic order is undecided, since the lowest states are too close to rank with confidence."]}, "run_times": {"this_property": ["HSE06 single point (9 atoms, 48 k-points, spin-polarised): 19 s on 16 vCPUs (AMD EPYC).", "HSE06 DFPT permittivity and Born charges with their ground state (9 atoms, 48 k-points, further k-points of its own for the field's response, spin-polarised): 4.7 min on 32 vCPUs (Intel Xeon).", "Together these used 2.6 vCPU-hours."]}}